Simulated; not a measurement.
{"formula": "TiAs2O7", "space_group": "P2_1/c", "property": "Bader charges", "method": {"name": "r²SCAN, with Bader's analysis of the density", "program": "our DFT code", "known_error": "In our tests on over 100 crystals, our DFT code's and VASP's mean charges of an element differed by 0.01 e in the median, and by about 0.3 e at most, in perchlorates, where our DFT code's match a calculation with all the electrons."}, "notes": ["A Bader charge is not an oxidation state: in a salt it's usually smaller, and in an alloy it also counts how the atoms share the space.", "Our own script averages the atoms' charges, and gives any maximum of the density on a bond between two like atoms of a non-metal or metalloid to those atoms.", "The remaining notes are on the crystal's structure and ground state.", "In a wide-gap oxide of Ti, V, Nb, Ta, Mo or W, the gap in r²SCAN is typically 0 to 15% below the measured edge of absorption, by our tests."], "structure": {"cell": {"a": 5.129, "b": 12.952, "c": 9.63, "beta": 120.93}, "sites": [["Ti", "4e", 0.1394, 0.1535, 0.3454], ["As", "4e", 0.2678, 0.6893, 0.5608], ["As", "4e", 0.3779, 0.0157, 0.6901], ["O", "4e", 0.031, 0.1802, 0.1261], ["O", "4e", 0.1399, 0.5344, 0.2414], ["O", "4e", 0.1832, 0.7417, 0.1787], ["O", "4e", 0.2232, 0.1151, 0.5627], ["O", "4e", 0.3153, 0.5622, 0.6305], ["O", "4e", 0.4087, 0.2252, 0.9265], ["O", "4e", 0.4819, 0.0727, 0.3796]], "relaxed_in": "r²SCAN", "starting_structure": "a measured one from the Crystallography Open Database"}, "values": {"mean_charges_e": {"Ti": 2.45, "As": 2.9, "O": -1.18}, "mean_basin_volumes_Å3": {"Ti": 6.8, "As": 7.7, "O": 16.0}}, "ground_state": {"method": "r²SCAN", "program": "our DFT code", "energy_above_hull_meV_per_atom": 0, "magnetic_order": "none"}, "notes_on_the_results": {"notes": ["The basins leave out 2% of the cell, where the density is under 0.001 electrons per bohr³."]}, "run_times": {"this_property": ["Our DFT code, r²SCAN single point with Bader charges (40 atoms, 80 k-points): 39 s on 16 vCPUs (AMD EPYC)."]}}